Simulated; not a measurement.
{"formula": "Ca2Pt3Al4Ge", "space_group": "P-4m2", "property": "plasma frequency and Fermi velocity", "method": {"name": "r²SCAN", "program": "The DFT code and BoltzTraP2 26.3.1", "known_error": "In our tests on 28 metals, its plasma frequencies missed the measured ones by 13% in the median and were mostly too high, most of all in the magnets Fe and FeSn, at 1.7 and 2.6 times the measured."}, "notes": ["BoltzTraP2 interpolated the bands from 702 irreducible k-points. The sums over the Fermi surface are at 300 K, without spin–orbit coupling. The plasma frequency is Drude's, unscreened. All electrons are taken to have one mean free path λ, which isn't calculated. Correlations that make electrons heavier are left out."], "structure": {"cell": {"a": 4.235, "c": 10.55}, "sites": [["Ca", "2g", 0, 0.5, 0.2483], ["Pt", "1a", 0, 0, 0], ["Pt", "2g", 0, 0.5, 0.6294], ["Al", "1c", 0.5, 0.5, 0.5], ["Al", "1d", 0, 0, 0.5], ["Al", "2g", 0, 0.5, 0.8637], ["Ge", "1b", 0.5, 0.5, 0]], "relaxed_in": "r²SCAN", "starting_structure": "a calculated one from the Alexandria database"}, "values": {"plasma_frequency_eV": 5.12, "rms_fermi_velocity_1e5_m_per_s": 6.67, "resistivity_times_mean_free_path_1e-16_ohm_m2": 13.1, "lowest_plasma_frequency_eV": 3.05, "highest_plasma_frequency_eV": 5.88, "resistivity_times_mean_free_path_along_best_axis_1e-16_ohm_m2": 9.92, "resistivity_times_mean_free_path_along_worst_axis_1e-16_ohm_m2": 36.5}, "ground_state": {"method": "r²SCAN", "program": "dft", "energy_above_hull_meV_per_atom": 89, "magnetic_order": "none"}, "notes_on_the_results": {"notes": ["The plasma frequency is 5.88 eV in the ab plane and 3.05 along c, with a root mean square of 5.12. On their own k-mesh, these sums have 0.43 states per eV and atom at the Fermi level.", "The resistivity times λ is 9.92 × 10⁻¹⁶ Ω m² in the ab plane and 36.5 along c, with a harmonic mean of 13.1."]}, "run_times": {"this_property": ["r²SCAN single point with band energies (10 atoms, 256 k-points, bands at 50 k-points): 27 s on 4 vCPUs (AMD EPYC).", "r²SCAN single point with band energies, 6 runs (10 atoms, 256 k-points): from 14 s (bands at 276 k-points) to 21 s (bands at 702 k-points) on 16 vCPUs (AMD EPYC), summing to 1.7 min.", "BoltzTraP2, band interpolation and Boltzmann transport, 4 runs (10 atoms, 7 bands): from 5 s (50 irreducible k-points) to 8 s (702 irreducible k-points) on 4 vCPUs (AMD EPYC), summing to 24 s.", "Together these used 30 vCPU-minutes."]}}